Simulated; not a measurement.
{"material": "amorphous Zr₀.₆Si₀.₄O₂ on InGaAs₂", "family": "amorphous insulators on silicon, germanium and other cubic channels", "design": {"channel": "InGaAs2", "host": "Zr", "guest": "Si", "share": 0.4, "nitrogen": 0}, "what": "one periodic stack of amorphous Zr₀.₆Si₀.₄O₂ and InGaAs₂(001), with two interfaces", "formula": "Ga24In24Zr30As40O112Si20", "method": "A stack is periodic, with two abrupt interfaces on InGaAs₂(001), and has no native oxide, interlayer, hydrogen or fixed charge. Both of the channel's faces end in Ga and In. The insulator has just enough extra anions to take the electrons of the faces' cut bonds. The channel is an unstrained, ordered cell of eight atoms, and not a random alloy. The insulator was melted and quenched between the faces by the learned potential PET-MAD, with every mass set to 25 u, under restraints that keep the channel whole, its back bonds free of anions, the anions apart and the film unpolarised. Then r²SCAN relaxed it for up to about eight steps at one k-point, with the channel's inner planes held, and lined up the two sides by the potentials at their atoms. The insulator's edges are medians over 6 cells of the glass alone, which PET-MAD quenched and r²SCAN relaxed. They are from PBE0 with 1/ε∞ of exact exchange, in one snapshot of PET-MAD's zero-point and 300 K vibrations. The channel's edges are HSE06's at r²SCAN's lattice, with the valence edge raised as spin–orbit coupling raises r²SCAN's. The code is our DFT code, but for the channel's lattice and spin–orbit shift and the glass's ε∞, which are VASP's.", "check_against_measurements": {"summary": "This method failed its check, against internal photoemission from one group on 12 channels and photoemission from seven groups on silicon. Between channels, a change in the insulator's conduction edge over the channel's valence edge was 0.68 eV off (root mean square), where 0.5 was allowed and predicting no change gives 0.70. A change of insulator was 0.69 eV off for electrons, against 0.64, and 0.87 for holes, against 0.92. Without silica, both were about twice as far off as predicting no change. Against internal photoemission, the conduction edges of insulators other than silica lay 0.5 eV too low on silicon, on average, and 0.5 eV too high on germanium. Barriers for holes were 0.7 eV too high on average, and Al₂O₃'s and HfO₂'s on silicon 0.9 to 2.3 eV too high. Nine of the alloy channels weren't compared, SiGe among them. The channel's gap, which the barrier for electrons subtracts, is unchecked, as are the density, the permittivity and the bonds.", "properties": {}}, "caveats": ["The potential feels no long-range field, and it sets where the ions near the interface end up, and so the interface's dipole. Melting eight pairs again in r²SCAN moved their mean barriers by up to 0.7 eV, and the standard errors leave that out.", "A stack has a gap if r²SCAN gives it over 0.3 eV at its one k-point. The others are averaged in, and the mean is unsound if they are the majority.", "By our own rule, a cell is partly crystallised if its cations' strongest Bragg peak is over half a perfect crystal's. Glassy ones have 0.15 to 0.4 of it, and some lie between.", "The hybrid's gaps of these glasses can miss those of real films by about 2 eV either way. Silica's is 9.9 eV against a measured 8.9 (Afanas'ev and Stesmans, 2000)."], "this_stack": {"electron_barrier_ev": 2.907, "hole_barrier_ev": 3.3, "r2scan_gap_at_one_k_point_ev": 1.259}, "mean_of_all_stacks": {"electron_barrier_ev": 3.076, "hole_barrier_ev": 3.131, "percent_with_a_gap": 100.0}, "partly_crystallised": false, "strongest_bragg_peak_of_the_cations": 0.186, "mean_atom_of_the_channel_faces": {"bonds_to_insulator_anions": 2.188, "bonds_to_insulator_cations": 0.062, "bonds_along_the_face": 0.0, "share_with_under_four_bonds": 0.0}, "largest_force_left_ev_angstrom": 0.128, "quench_ps": 13.8, "structure_from_learned_potential": {"lattice_angstrom": [[11.782, 0.0, 0.0], [0.0, 11.782, 0.0], [0.0, 0.0, 32.934]], "sites_fractional": [["Ga", 0.9952, 0.9939, 0.4399], ["In", 0.2679, 0.2471, 0.4309], ["Ga", 0.0166, 0.4964, 0.4529], ["In", 0.2178, 0.7123, 0.4382], ["Ga", 0.5437, 0.0068, 0.4655], ["In", 0.7304, 0.2406, 0.47], ["Ga", 0.4992, 0.4625, 0.4445], ["In", 0.7702, 0.7801, 0.4422], ["As", 0.1152, 0.3786, 0.4011], ["As", 0.4058, 0.1085, 0.3996], ["As", 0.1107, 0.8659, 0.3972], ["As", 0.3989, 0.6214, 0.4064], ["As", 0.6353, 0.3595, 0.4044], ["As", 0.8788, 0.1397, 0.4066], ["As", 0.6186, 0.8959, 0.4036], ["As", 0.8918, 0.622, 0.407], ["Ga", 0.9966, 0.2501, 0.3583], ["In", 0.2531, 0.0015, 0.3577], ["Ga", 0.9953, 0.7429, 0.3561], ["In", 0.2565, 0.5038, 0.3581], ["Ga", 0.5015, 0.2468, 0.3576], ["In", 0.7576, 0.0118, 0.3581], ["Ga", 0.5049, 0.758, 0.3599], ["In", 0.7546, 0.5023, 0.3596], ["As", 0.1151, 0.125, 0.313], ["As", 0.385, 0.375, 0.313], ["As", 0.1151, 0.625, 0.313], ["As", 0.385, 0.875, 0.313], ["As", 0.6151, 0.125, 0.313], ["As", 0.885, 0.375, 0.313], ["As", 0.6151, 0.625, 0.313], ["As", 0.885, 0.875, 0.313], ["Ga", 0.0, 0.0, 0.2683], ["In", 0.25, 0.25, 0.2683], ["Ga", 0.0, 0.5, 0.2683], ["In", 0.25, 0.75, 0.2683], ["Ga", 0.5, 0.0, 0.2683], ["In", 0.75, 0.25, 0.2683], ["Ga", 0.5, 0.5, 0.2683], ["In", 0.75, 0.75, 0.2683], ["As", 0.1151, 0.375, 0.2236], ["As", 0.385, 0.125, 0.2236], ["As", 0.1151, 0.875, 0.2236], ["As", 0.385, 0.625, 0.2236], ["As", 0.6151, 0.375, 0.2236], ["As", 0.885, 0.125, 0.2236], ["As", 0.6151, 0.875, 0.2236], ["As", 0.885, 0.625, 0.2236], ["Ga", 0.0, 0.25, 0.1789], ["In", 0.25, 0.0, 0.1789], ["Ga", 0.0, 0.75, 0.1789], ["In", 0.25, 0.5, 0.1789], ["Ga", 0.5, 0.25, 0.1789], ["In", 0.75, 0.0, 0.1789], ["Ga", 0.5, 0.75, 0.1789], ["In", 0.75, 0.5, 0.1789], ["As", 0.1151, 0.125, 0.1341], ["As", 0.385, 0.375, 0.1341], ["As", 0.1151, 0.625, 0.1341], ["As", 0.385, 0.875, 0.1341], ["As", 0.6151, 0.125, 0.1341], ["As", 0.885, 0.375, 0.1341], ["As", 0.6151, 0.625, 0.1341], ["As", 0.885, 0.875, 0.1341], ["Ga", 0.9914, 0.0043, 0.0882], ["In", 0.2517, 0.2545, 0.088], ["Ga", 0.0009, 0.5049, 0.0891], ["In", 0.2459, 0.7556, 0.0884], ["Ga", 0.4945, 0.0077, 0.0886], ["In", 0.7525, 0.2464, 0.0897], ["Ga", 0.4976, 0.5038, 0.0889], ["In", 0.7529, 0.7517, 0.0867], ["As", 0.1129, 0.3815, 0.0446], ["As", 0.3928, 0.1388, 0.0397], ["As", 0.1137, 0.8845, 0.0419], ["As", 0.38, 0.6292, 0.0433], ["As", 0.6207, 0.3808, 0.0469], ["As", 0.873, 0.1205, 0.0423], ["As", 0.6118, 0.8849, 0.0447], ["As", 0.8996, 0.6369, 0.0402], ["Ga", 0.9946, 0.2518, 0.0012], ["In", 0.2128, 0.054, 0.0042], ["Ga", 0.0268, 0.7529, 0.9906], ["In", 0.2278, 0.5246, 0.9994], ["Ga", 0.5268, 0.2637, 0.9953], ["In", 0.7053, 0.0191, 0.9919], ["Ga", 0.497, 0.7606, 0.0021], ["In", 0.7855, 0.4745, 0.0068], ["O", 0.5432, 0.7988, 0.8715], ["O", 0.8936, 0.102, 0.6731], ["O", 0.7817, 0.5693, 0.5453], ["O", 0.385, 0.8598, 0.748], ["O", 0.1283, 0.0584, 0.4626], ["O", 0.245, 0.9888, 0.9451], ["O", 0.3425, 0.1716, 0.6262], ["O", 0.9683, 0.6856, 0.5435], ["O", 0.7937, 0.8873, 0.8113], ["O", 0.4176, 0.743, 0.6195], ["O", 0.7683, 0.7938, 0.5528], ["Si", 0.3317, 0.287, 0.8419], ["Si", 0.4115, 0.0986, 0.7979], ["O", 0.932, 0.8135, 0.6847], ["O", 0.9068, 0.2646, 0.5908], ["Si", 0.9305, 0.9621, 0.9275], ["Zr", 0.6548, 0.4401, 0.6792], ["Si", 0.3497, 0.0683, 0.6585], ["Zr", 0.0644, 0.0958, 0.6808], ["Zr", 0.8223, 0.9783, 0.5252], ["Zr", 0.1206, 0.579, 0.9058], ["O", 0.532, 0.8293, 0.6768], ["Si", 0.218, 0.4191, 0.566], ["Zr", 0.4213, 0.672, 0.8714], ["O", 0.1138, 0.6059, 0.4761], ["Zr", 0.6002, 0.7832, 0.529], ["O", 0.0018, 0.4758, 0.6239], ["Si", 0.6528, 0.6179, 0.9385], ["O", 0.9635, 0.9518, 0.5561], ["Zr", 0.1936, 0.823, 0.8493], ["Si", 0.0603, 0.8101, 0.6672], ["O", 0.9008, 0.5934, 0.6829], ["O", 0.0474, 0.4309, 0.8941], ["O", 0.8776, 0.9116, 0.883], ["O", 0.2784, 0.2326, 0.9321], ["O", 0.4156, 0.1749, 0.8386], ["O", 0.7285, 0.0581, 0.8575], ["Si", 0.9677, 0.5972, 0.6392], ["O", 0.8125, 0.6565, 0.8357], ["O", 0.9087, 0.3683, 0.9752], ["Zr", 0.223, 0.9257, 0.7401], ["O", 0.2081, 0.2244, 0.8513], ["O", 0.0286, 0.0447, 0.9131], ["O", 0.2542, 0.6216, 0.87], ["O", 0.1573, 0.8699, 0.7924], ["O", 0.5615, 0.1619, 0.482], ["O", 0.2283, 0.3773, 0.6133], ["Zr", 0.8867, 0.4187, 0.9141], ["O", 0.6486, 0.1164, 0.6356], ["O", 0.4726, 0.9755, 0.8125], ["O", 0.8604, 0.6647, 0.6136], ["O", 0.6428, 0.7117, 0.4805], ["O", 0.4576, 0.084, 0.687], ["Si", 0.3523, 0.9097, 0.9302], ["O", 0.0717, 0.9274, 0.6408], ["O", 0.4882, 0.1598, 0.7648], ["O", 0.8868, 0.3779, 0.7985], ["O", 0.9971, 0.4411, 0.7353], ["O", 0.3063, 0.8093, 0.9006], ["Zr", 0.952, 0.2752, 0.53], ["O", 0.0594, 0.7336, 0.872], ["O", 0.7578, 0.3213, 0.5327], ["O", 0.7057, 0.142, 0.7196], ["O", 0.9386, 0.5977, 0.9184], ["O", 0.5527, 0.4254, 0.4993], ["O", 0.6378, 0.9969, 0.9282], ["O", 0.0688, 0.6908, 0.6406], ["O", 0.1022, 0.1658, 0.9754], ["O", 0.3593, 0.3656, 0.8025], ["Si", 0.8439, 0.6798, 0.563], ["O", 0.1265, 0.6475, 0.9662], ["Zr", 0.4046, 0.6245, 0.5809], ["Si", 0.4453, 0.8488, 0.7919], ["O", 0.3813, 0.3645, 0.8814], ["Zr", 0.878, 0.7243, 0.8873], ["Si", 0.1875, 0.0983, 0.5044], ["O", 0.4427, 0.591, 0.7382], ["O", 0.2592, 0.4653, 0.9396], ["O", 0.6018, 0.6645, 0.9804], ["O", 0.532, 0.3113, 0.6575], ["O", 0.7756, 0.4516, 0.722], ["O", 0.6494, 0.1858, 0.9731], ["Zr", 0.1321, 0.693, 0.5363], ["O", 0.751, 0.902, 0.6387], ["O", 0.09, 0.1445, 0.5347], ["O", 0.8515, 0.2574, 0.9031], ["O", 0.546, 0.5756, 0.9088], ["O", 0.9521, 0.3842, 0.4843], ["Si", 0.968, 0.3261, 0.7632], ["O", 0.435, 0.492, 0.6119], ["O", 0.3842, 0.3622, 0.4587], ["O", 0.284, 0.07, 0.7817], ["Si", 0.4711, 0.8619, 0.6346], ["O", 0.565, 0.9158, 0.6014], ["O", 0.5669, 0.792, 0.7811], ["Zr", 0.4478, 0.2809, 0.5094], ["Zr", 0.7194, 0.1628, 0.9134], ["O", 0.4497, 0.356, 0.9597], ["O", 0.6046, 0.2686, 0.8927], ["O", 0.7526, 0.4623, 0.8703], ["Zr", 0.7456, 0.7402, 0.7853], ["O", 0.3652, 0.9491, 0.6338], ["Si", 0.8402, 0.9874, 0.8406], ["Zr", 0.7683, 0.4905, 0.8086], ["O", 0.2912, 0.185, 0.4941], ["O", 0.8971, 0.2411, 0.7341], ["O", 0.4189, 0.8528, 0.9674], ["O", 0.5569, 0.6203, 0.5546], ["O", 0.6195, 0.3943, 0.8135], ["Si", 0.3397, 0.3529, 0.9303], ["O", 0.8575, 0.1379, 0.5045], ["O", 0.9502, 0.0531, 0.8238], ["O", 0.8849, 0.9086, 0.4702], ["Zr", 0.7331, 0.2442, 0.6048], ["O", 0.688, 0.4152, 0.6092], ["Si", 0.3304, 0.8841, 0.5125], ["Zr", 0.0639, 0.3091, 0.6233], ["Zr", 0.5678, 0.9588, 0.8768], ["Zr", 0.5806, 0.4231, 0.873], ["O", 0.6475, 0.5919, 0.7766], ["Zr", 0.488, 0.4694, 0.7789], ["O", 0.1645, 0.8168, 0.5718], ["O", 0.8677, 0.6146, 0.7631], ["O", 0.0851, 0.0426, 0.7425], ["O", 0.0964, 0.1322, 0.617], ["O", 0.9573, 0.8384, 0.9486], ["O", 0.1825, 0.9957, 0.8582], ["O", 0.1563, 0.8147, 0.7015], ["O", 0.4184, 0.8043, 0.5384], ["Zr", 0.4196, 0.3185, 0.6122], ["O", 0.2353, 0.5606, 0.5597], ["O", 0.4034, 0.9463, 0.478], ["Zr", 0.7794, 0.7637, 0.67], ["O", 0.7212, 0.7803, 0.7254], ["O", 0.6443, 0.6147, 0.6776], ["O", 0.7314, 0.7121, 0.9168], ["O", 0.7297, 0.5026, 0.9474], ["O", 0.6477, 0.9412, 0.5044], ["Zr", 0.108, 0.0976, 0.8025], ["Si", 0.8907, 0.5256, 0.7267], ["O", 0.2393, 0.0481, 0.6872], ["Zr", 0.1047, 0.9837, 0.5826], ["O", 0.7735, 0.2903, 0.665], ["O", 0.0952, 0.3728, 0.5526], ["O", 0.5368, 0.2854, 0.5664], ["O", 0.4776, 0.5485, 0.8356], ["O", 0.3328, 0.3627, 0.5477], ["Zr", 0.6568, 0.4588, 0.5505], ["Si", 0.6772, 0.9955, 0.6144], ["O", 0.2359, 0.7915, 0.4957], ["O", 0.7416, 0.0528, 0.5749], ["O", 0.077, 0.2637, 0.679], ["O", 0.246, 0.9904, 0.5317], ["Si", 0.8186, 0.1915, 0.6986], ["O", 0.0697, 0.2526, 0.7825], ["O", 0.5606, 0.3794, 0.7281], ["Zr", 0.5527, 0.2008, 0.712], ["Zr", 0.178, 0.1152, 0.9058], ["Zr", 0.547, 0.7105, 0.7216], ["O", 0.3624, 0.7768, 0.822], ["O", 0.8389, 0.0411, 0.9498], ["O", 0.4204, 0.9977, 0.9012]]}, "structure_after_r2scan": {"lattice_angstrom": [[11.782, 0.0, 0.0], [0.0, 11.782, 0.0], [0.0, 0.0, 32.934]], "sites_fractional": [["Ga", 0.9901, 0.9842, 0.441], ["In", 0.2625, 0.2406, 0.4324], ["Ga", 0.0111, 0.4861, 0.4535], ["In", 0.211, 0.7025, 0.4385], ["Ga", 0.5378, 0.9978, 0.4654], ["In", 0.7263, 0.231, 0.4699], ["Ga", 0.4937, 0.4554, 0.4459], ["In", 0.7681, 0.7705, 0.442], ["As", 0.112, 0.3719, 0.4017], ["As", 0.4019, 0.1047, 0.4004], ["As", 0.1078, 0.8597, 0.3979], ["As", 0.3959, 0.6169, 0.4078], ["As", 0.6306, 0.3531, 0.4055], ["As", 0.877, 0.1346, 0.4081], ["As", 0.6171, 0.8885, 0.4042], ["As", 0.8904, 0.6154, 0.4069], ["Ga", 0.9933, 0.2458, 0.3583], ["In", 0.2496, 0.9974, 0.3581], ["Ga", 0.9921, 0.7398, 0.3559], ["In", 0.2539, 0.5003, 0.3586], ["Ga", 0.498, 0.2434, 0.3579], ["In", 0.7547, 0.0086, 0.3586], ["Ga", 0.5025, 0.7544, 0.3599], ["In", 0.7498, 0.4973, 0.3602], ["As", 0.1151, 0.125, 0.313], ["As", 0.385, 0.375, 0.313], ["As", 0.1151, 0.625, 0.313], ["As", 0.385, 0.875, 0.313], ["As", 0.6151, 0.125, 0.313], ["As", 0.885, 0.375, 0.313], ["As", 0.6151, 0.625, 0.313], ["As", 0.885, 0.875, 0.313], ["Ga", 0.0, 0.0, 0.2683], ["In", 0.25, 0.25, 0.2683], ["Ga", 0.0, 0.5, 0.2683], ["In", 0.25, 0.75, 0.2683], ["Ga", 0.5, 0.0, 0.2683], ["In", 0.75, 0.25, 0.2683], ["Ga", 0.5, 0.5, 0.2683], ["In", 0.75, 0.75, 0.2683], ["As", 0.1151, 0.375, 0.2236], ["As", 0.385, 0.125, 0.2236], ["As", 0.1151, 0.875, 0.2236], ["As", 0.385, 0.625, 0.2236], ["As", 0.6151, 0.375, 0.2236], ["As", 0.885, 0.125, 0.2236], ["As", 0.6151, 0.875, 0.2236], ["As", 0.885, 0.625, 0.2236], ["Ga", 0.0, 0.25, 0.1789], ["In", 0.25, 0.0, 0.1789], ["Ga", 0.0, 0.75, 0.1789], ["In", 0.25, 0.5, 0.1789], ["Ga", 0.5, 0.25, 0.1789], ["In", 0.75, 0.0, 0.1789], ["Ga", 0.5, 0.75, 0.1789], ["In", 0.75, 0.5, 0.1789], ["As", 0.1151, 0.125, 0.1341], ["As", 0.385, 0.375, 0.1341], ["As", 0.1151, 0.625, 0.1341], ["As", 0.385, 0.875, 0.1341], ["As", 0.6151, 0.125, 0.1341], ["As", 0.885, 0.375, 0.1341], ["As", 0.6151, 0.625, 0.1341], ["As", 0.885, 0.875, 0.1341], ["Ga", 0.9904, 0.004, 0.0879], ["In", 0.2519, 0.2538, 0.0882], ["Ga", 0.0009, 0.5044, 0.0892], ["In", 0.2454, 0.7556, 0.0883], ["Ga", 0.4939, 0.007, 0.0888], ["In", 0.7517, 0.2465, 0.0896], ["Ga", 0.4968, 0.5037, 0.0892], ["In", 0.7529, 0.7508, 0.0872], ["As", 0.1109, 0.3786, 0.0449], ["As", 0.3917, 0.1366, 0.04], ["As", 0.1107, 0.8818, 0.0421], ["As", 0.3778, 0.626, 0.0436], ["As", 0.6173, 0.3795, 0.0471], ["As", 0.8691, 0.117, 0.0421], ["As", 0.61, 0.8812, 0.0457], ["As", 0.8984, 0.6355, 0.0408], ["Ga", 0.9912, 0.249, 0.0019], ["In", 0.2106, 0.0519, 0.0051], ["Ga", 0.024, 0.7486, 0.9908], ["In", 0.226, 0.5204, 0.9997], ["Ga", 0.5239, 0.2609, 0.9957], ["In", 0.7004, 0.0144, 0.9923], ["Ga", 0.4952, 0.7569, 0.0033], ["In", 0.7829, 0.4732, 0.0078], ["O", 0.5385, 0.7941, 0.8734], ["O", 0.8875, 0.089, 0.6767], ["O", 0.7754, 0.5546, 0.5479], ["O", 0.3794, 0.853, 0.7492], ["O", 0.1225, 0.0481, 0.4642], ["O", 0.2412, 0.9818, 0.9464], ["O", 0.3364, 0.1579, 0.6272], ["O", 0.9606, 0.6741, 0.5439], ["O", 0.7892, 0.8795, 0.813], ["O", 0.4157, 0.7295, 0.6203], ["O", 0.7582, 0.7789, 0.5535], ["Si", 0.327, 0.2789, 0.8423], ["Si", 0.4063, 0.0908, 0.7975], ["O", 0.926, 0.8022, 0.6858], ["O", 0.901, 0.2514, 0.5927], ["Si", 0.9273, 0.957, 0.9282], ["Zr", 0.6488, 0.4288, 0.6801], ["Si", 0.343, 0.0544, 0.6594], ["Zr", 0.0582, 0.083, 0.6814], ["Zr", 0.8133, 0.9681, 0.5259], ["Zr", 0.1152, 0.5749, 0.9064], ["O", 0.5242, 0.8188, 0.6782], ["Si", 0.2116, 0.4069, 0.567], ["Zr", 0.4181, 0.665, 0.8719], ["O", 0.1083, 0.5954, 0.4768], ["Zr", 0.5944, 0.7676, 0.5269], ["O", 0.9948, 0.4636, 0.6252], ["Si", 0.6493, 0.6136, 0.9392], ["O", 0.9508, 0.9394, 0.5589], ["Zr", 0.1909, 0.8138, 0.8502], ["Si", 0.0542, 0.7984, 0.6681], ["O", 0.8934, 0.5829, 0.6837], ["O", 0.043, 0.4262, 0.8956], ["O", 0.8735, 0.9067, 0.884], ["O", 0.2729, 0.2261, 0.9333], ["O", 0.4114, 0.1676, 0.8382], ["O", 0.7247, 0.0529, 0.8586], ["Si", 0.9609, 0.5856, 0.64], ["O", 0.8071, 0.6485, 0.8363], ["O", 0.9051, 0.3667, 0.9764], ["Zr", 0.2161, 0.9138, 0.7414], ["O", 0.2043, 0.2156, 0.8516], ["O", 0.0256, 0.0394, 0.914], ["O", 0.2499, 0.6186, 0.8706], ["O", 0.1524, 0.8567, 0.7933], ["O", 0.5582, 0.1513, 0.4837], ["O", 0.2226, 0.3655, 0.6145], ["Zr", 0.8822, 0.414, 0.9151], ["O", 0.6462, 0.1053, 0.639], ["O", 0.4698, 0.9697, 0.8128], ["O", 0.855, 0.6542, 0.6144], ["O", 0.6418, 0.6956, 0.4794], ["O", 0.4537, 0.0677, 0.6868], ["Si", 0.3496, 0.9037, 0.9314], ["O", 0.0665, 0.9153, 0.6418], ["O", 0.4784, 0.1525, 0.7633], ["O", 0.884, 0.3707, 0.8005], ["O", 0.9908, 0.4314, 0.7359], ["O", 0.3038, 0.8022, 0.9024], ["Zr", 0.9425, 0.2649, 0.5309], ["O", 0.0547, 0.7273, 0.8728], ["O", 0.7536, 0.3105, 0.5346], ["O", 0.6998, 0.1284, 0.7227], ["O", 0.9341, 0.594, 0.9192], ["O", 0.5479, 0.4132, 0.5007], ["O", 0.6323, 0.9927, 0.9293], ["O", 0.063, 0.6782, 0.6422], ["O", 0.0973, 0.1604, 0.9768], ["O", 0.3541, 0.3581, 0.8031], ["Si", 0.8367, 0.6677, 0.5638], ["O", 0.1233, 0.6423, 0.9668], ["Zr", 0.3991, 0.6131, 0.581], ["Si", 0.4423, 0.843, 0.7926], ["O", 0.3763, 0.3556, 0.8819], ["Zr", 0.8736, 0.7195, 0.8873], ["Si", 0.1825, 0.0865, 0.5059], ["O", 0.4376, 0.5829, 0.7398], ["O", 0.2549, 0.4593, 0.94], ["O", 0.5987, 0.6593, 0.9814], ["O", 0.5236, 0.2996, 0.6583], ["O", 0.7685, 0.4425, 0.724], ["O", 0.6469, 0.1821, 0.9742], ["Zr", 0.1246, 0.6806, 0.5362], ["O", 0.7442, 0.8896, 0.6389], ["O", 0.0846, 0.1292, 0.537], ["O", 0.8477, 0.2522, 0.905], ["O", 0.5431, 0.5703, 0.9095], ["O", 0.9468, 0.3738, 0.4855], ["Si", 0.9626, 0.3181, 0.7645], ["O", 0.4304, 0.4799, 0.6119], ["O", 0.3789, 0.3548, 0.4604], ["O", 0.2781, 0.0588, 0.783], ["Si", 0.4632, 0.8505, 0.6359], ["O", 0.5544, 0.9108, 0.6039], ["O", 0.5629, 0.7847, 0.7818], ["Zr", 0.4429, 0.2693, 0.51], ["Zr", 0.7152, 0.1584, 0.9145], ["O", 0.4447, 0.3513, 0.9601], ["O", 0.5998, 0.2628, 0.8937], ["O", 0.7472, 0.455, 0.871], ["Zr", 0.7415, 0.7328, 0.786], ["O", 0.3531, 0.9329, 0.6356], ["Si", 0.8352, 0.9812, 0.8417], ["Zr", 0.7635, 0.4824, 0.8091], ["O", 0.2858, 0.1741, 0.4957], ["O", 0.8891, 0.2322, 0.7368], ["O", 0.417, 0.8511, 0.9692], ["O", 0.55, 0.6073, 0.5543], ["O", 0.6145, 0.3868, 0.8143], ["Si", 0.3344, 0.3463, 0.9307], ["O", 0.8516, 0.1267, 0.5057], ["O", 0.9451, 0.0471, 0.8248], ["O", 0.8787, 0.8993, 0.4716], ["Zr", 0.7284, 0.2317, 0.6065], ["O", 0.6814, 0.4012, 0.6112], ["Si", 0.3246, 0.8711, 0.5132], ["Zr", 0.0581, 0.2962, 0.6243], ["Zr", 0.5634, 0.9542, 0.8776], ["Zr", 0.5759, 0.4167, 0.8737], ["O", 0.6427, 0.5853, 0.7779], ["Zr", 0.483, 0.4592, 0.7792], ["O", 0.1549, 0.8051, 0.572], ["O", 0.863, 0.6047, 0.7642], ["O", 0.0798, 0.0322, 0.7442], ["O", 0.0891, 0.1196, 0.6187], ["O", 0.9543, 0.8332, 0.949], ["O", 0.1792, 0.9866, 0.8588], ["O", 0.1491, 0.8029, 0.7029], ["O", 0.4111, 0.7889, 0.539], ["Zr", 0.4119, 0.3066, 0.6127], ["O", 0.2283, 0.5483, 0.5609], ["O", 0.4003, 0.9324, 0.4793], ["Zr", 0.7739, 0.7522, 0.6706], ["O", 0.7166, 0.7695, 0.726], ["O", 0.639, 0.6033, 0.6789], ["O", 0.7283, 0.708, 0.9176], ["O", 0.7265, 0.4987, 0.9483], ["O", 0.6413, 0.9276, 0.505], ["Zr", 0.103, 0.091, 0.8032], ["Si", 0.8841, 0.5157, 0.7276], ["O", 0.2339, 0.0384, 0.6892], ["Zr", 0.0954, 0.9718, 0.5827], ["O", 0.7647, 0.2768, 0.6679], ["O", 0.0884, 0.3592, 0.5544], ["O", 0.53, 0.2749, 0.5674], ["O", 0.4721, 0.5403, 0.8362], ["O", 0.3264, 0.3498, 0.5489], ["Zr", 0.6491, 0.446, 0.5521], ["Si", 0.6696, 0.9852, 0.616], ["O", 0.2284, 0.7811, 0.4962], ["O", 0.7312, 0.0434, 0.5761], ["O", 0.0691, 0.251, 0.6802], ["O", 0.2415, 0.9778, 0.5328], ["Si", 0.8117, 0.1793, 0.7015], ["O", 0.0663, 0.2459, 0.7831], ["O", 0.5553, 0.3688, 0.7284], ["Zr", 0.5487, 0.187, 0.7104], ["Zr", 0.1762, 0.106, 0.9062], ["Zr", 0.5426, 0.7005, 0.7226], ["O", 0.3607, 0.7717, 0.8232], ["O", 0.8352, 0.035, 0.9507], ["O", 0.4153, 0.993, 0.9021]]}, "definitions": "The barrier for holes is the channel's valence edge less the insulator's, and that for electrons is the insulator's conduction edge less the channel's. By our own rule, the glass's valence edge passes over one filled level for every 20 anions, which in oxides usually puts it 0.2 to 0.7 eV under the highest, and with nitrogen can put it further. Its conduction edge passes over up to as many empty levels that are spread over fewer than ten atoms.", "run_times": ["r²SCAN and HSE06 on the channel's crystal in our DFT code (8 atoms): 279 s on 16 vCPUs (AMD EPYC).", "melt, quench and vibrations of the glass with PET-MAD, 6 runs (105 atoms): 1,181 to 1,304 s each on 4 vCPUs (Intel Xeon).", "r²SCAN relaxation of the glass in our DFT code, 6 runs (105 atoms): 92 to 478 s each on 16 vCPUs (AMD EPYC, Intel Xeon).", "levels of the glass in our DFT code, once with HSE06 and twice with dielectric-dependent PBE0, 6 runs (105 atoms): 206 to 408 s each on 16 vCPUs (AMD EPYC, Intel Xeon).", "melt and quench of the insulator on the channel with PET-MAD, 10 runs (250 atoms): 950 to 1,869 s each on 16 vCPUs (AMD EPYC, Intel Xeon).", "r²SCAN relaxation of the stack in our DFT code, 10 runs (250 atoms): 314 to 780 s each on 16 vCPUs (AMD EPYC, Intel Xeon)."]}